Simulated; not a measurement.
{"formula": "Ba2RhPdSn4", "space_group": "Amm2", "property": "relaxed structure and formation energy", "method": {"name": "r²SCAN", "program": "dft", "known_error": "On alloys and other crystals with few anions or none in our tests, it missed measured formation enthalpies by 0.05 eV per atom and volumes by 1.5% on average. Its competing phases and elements may have used any of our builds. Put on one zero, their energies agreed within 0.13 meV per atom in nine of ten, but about one magnetic run in fifty ended in another state."}, "notes": ["A learned potential took the relaxation's first steps, and DFT finished it. No distortion of lower symmetry was looked for, except any that an order of spins or orbitals brings, so the crystal may be unstable against one.", "The values with spin–orbit coupling rest on a further run, with no atom moved. All the others leave it out.", "The hull is built from a list of measured and predicted phases of these elements, in the same method. Most of those were relaxed by a learned potential and then loosely by DFT, which in a few left the potential's cell as it was.", "In our tests the cohesive energies of 22 transition metals missed by 0.4 eV per atom on average, and a compound carries its elements' errors in proportion.", "The states at the Fermi level are averaged over about 0.1 eV.", "A label such as Ba1 counts that element's sites, in the structure's order.", "Our list of phases has no other structure of this formula, so none was compared.", "r²SCAN puts grey tin, the reference for Sn, about 0.1 eV per atom too far below white tin, the metal (against the real difference in Mehl et al., arXiv:2010.07168). So a metal's formation energy can be about 0.1 eV too high for each Sn atom, as our fit to measured intermetallics also finds, with a wide scatter. That changes its energy above the hull only where elemental Sn is a competing phase."], "structure": {"cell": {"a": 7.739, "b": 4.421, "c": 12.765}, "sites": [["Ba", "2a", 0, 0, 0], ["Ba", "2b", 0.5, 0, 0.1049], ["Rh", "2a", 0, 0, 0.27], ["Pd", "2b", 0.5, 0, 0.833], ["Sn", "4c", 0.1933, 0, 0.7195], ["Sn", "4c", 0.2997, 0, 0.3845]], "relaxed_in": "r²SCAN", "before_relaxation": {"source": "a calculated one from the Open Quantum Materials Database", "space_group": "Amm2", "cell": {"a": 7.797, "b": 4.492, "c": 12.515}, "sites": [["Ba", "2a", 0, 0, 0], ["Ba", "2b", 0.5, 0, 0.1106], ["Rh", "2a", 0, 0, 0.2706], ["Pd", "2b", 0.5, 0, 0.8382], ["Sn", "4c", 0.1938, 0, 0.7187], ["Sn", "4c", 0.2994, 0, 0.3909]]}}, "values": {"formation_energy_eV_per_atom": -0.723, "energy_above_hull_meV_per_atom": 0, "cohesive_energy_eV_per_atom": 4.06, "band_gap_eV": 0.0, "states_at_fermi_level_per_eV_per_atom": 0.42, "unenhanced_sommerfeld_coefficient_mJ_per_K2_per_mol_of_atoms": 0.99, "density_g_per_cm3": 7.29, "volume_Å3_per_atom": 27.29, "magnetic_order": "none", "formation_energy_with_spin_orbit_eV_per_atom": -0.721, "band_gap_with_spin_orbit_eV": 0.0, "states_at_fermi_level_with_spin_orbit_per_eV_per_atom": 0.42, "dimensions_of_bonding": 3, "is_polar": true, "nearest_neighbours_Å": {"Rh–Sn": 2.74, "Pd–Sn": 2.78, "Ba–Rh": 3.45, "Ba–Pd": 3.47}, "neighbours": {"Ba1": "3 Rh (1 at 3.45 and 2 at 3.68 Å), 10 Sn (4 at 3.53, 4 at 3.87 and 2 at 3.88 Å) and 2 Ba at 4.10 Å", "Ba2": "3 Pd (1 at 3.47 and 2 at 3.65 Å), 10 Sn (4 at 3.56, 2 at 3.89 and 4 at 3.90 Å) and 2 Ba at 4.10 Å", "Rh": "6 Sn (2 at 2.74 and 4 at 2.75 Å) and 3 Ba (1 at 3.45 and 2 at 3.68 Å)", "Pd": "6 Sn at 2.78 Å and 3 Ba (1 at 3.47 and 2 at 3.65 Å)", "Sn1": "2 Rh at 2.75 Å, 1 Pd at 2.78 Å, 3 Sn (1 at 2.99 and 2 at 3.16 Å) and 5 Ba (2 at 3.56, 2 at 3.87 and 1 at 3.88 Å)", "Sn2": "1 Rh at 2.74 Å, 2 Pd at 2.78 Å, 3 Sn (1 at 3.10 and 2 at 3.16 Å) and 5 Ba (2 at 3.53, 1 at 3.89 and 2 at 3.90 Å)"}, "lowest_mixture_of_other_formulas": [{"formula": "BaPdSn2", "space_group": "Cmcm", "share_of_atoms": 0.5, "formation_energy_eV_per_atom": -0.748, "structure_is_by_analogy": true}, {"formula": "BaRhSn2", "space_group": "Cmcm", "share_of_atoms": 0.5, "formation_energy_eV_per_atom": -0.699, "structure_is_by_analogy": true}], "energy_above_that_mixture_meV_per_atom": 0}, "notes_on_the_results": {"notes": ["The formation energy is relative to bcc Ba, fcc Rh, fcc Pd (ferromagnetic in r²SCAN, unlike the real metal; the moments lower that metal by about 10 meV per Pd atom) and grey Sn.", "No lower state came from starting with parallel or opposed spins."]}, "run_times": {"relaxation_and_ground_state": ["The learned potential PET-MAD, first guess at the structure, which DFT may not use (8 atoms): 10 s on 4 vCPUs (AMD EPYC).", "r²SCAN single point, 6 runs (8 atoms): from 20 s (144 k-points, light settings) to 64 s (384 k-points) on 4 vCPUs (Intel Xeon), summing to 3.7 min.", "r²SCAN single point, 4 runs (16 atoms, spin-polarised, light settings): from 17 s (72 k-points) to 29 s (96 k-points) on 16 vCPUs, summing to 88 s.", "r²SCAN relaxation, 2 runs (8 atoms): 13 s (384 k-points, 4 steps) and 16 s (162 k-points, 6 steps) on 16 vCPUs (AMD EPYC).", "r²SCAN single point with band energies (8 atoms, 225 k-points, bands at 187 k-points): 18 s on 16 vCPUs (AMD EPYC).", "r²SCAN single point with density of states (8 atoms, 96 k-points, 768-point k-mesh for the density of states): 10 s on 16 vCPUs (AMD EPYC).", "r²SCAN+SOC single point with density of states (8 atoms, 96 k-points, 768-point k-mesh for the density of states): 40 s on 16 vCPUs (AMD EPYC).", "Together these used 65 vCPU-minutes."]}}